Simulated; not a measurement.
{"formula": "MnPSe3", "space_group": "C2/m", "property": "band gap", "method": {"name": "HSE06, without phonons or spin–orbit coupling", "program": "dft", "known_error": "In our tests on eight chalcogenides of divalent manganese, HSE06 missed the measured gap by 0.3 eV on average, and was about 1 eV too narrow in the one oxide."}, "notes": ["HSE06's band edges were sought on its k-mesh, at points where the ground state's bands lie at or near their edges, and where its own levels pointed to a narrower gap. So a place that symmetry doesn't fix is usually taken from those bands, and is only rough.", "Coordinates of k are in the reciprocal axes of the conventional cell.", "The remaining notes are on the crystal's structure and ground state.", "r²SCAN+rVV10 can choose the wrong magnetic order, or give one to a crystal that really has none."], "values": {"band_gap_eV": 2.26, "gap_type": "indirect", "valence_top_at": "zone-boundary point k = (0, 1, 0)", "conduction_bottom_at": "near k = (0.65, 0, −0.43)", "least_direct_gap_eV": 2.35, "least_direct_gap_at": "near k = (0.28, 0.96, −0.22)"}, "measured": ["Measured on MnPSe3 (R-3): band gap 2.5 eV.", "Measured on MnPSe3 (rhombohedral van der Waals layered, R-3): band gap 2.27 eV (optical absorption).", "Measured on MnPSe3 (R-3): optical gap 2.5 eV."], "structure": {"cell": {"a": 6.347, "b": 11.002, "c": 7.074, "beta": 107.01}, "sites": [["Mn", "4g", 0, 0.1673, 0], ["P", "4i", 0.4463, 0, 0.8356], ["Se", "4i", 0.2483, 0, 0.2501], ["Se", "8j", 0.2483, 0.3336, 0.2515]], "relaxed_in": "r²SCAN+rVV10", "starting_structure": "a calculated one from the Open Quantum Materials Database"}, "ground_state": {"method": "r²SCAN+rVV10", "program": "dft", "energy_above_hull_meV_per_atom": 0, "band_gap_eV": 1.45, "magnetic_order": "antiferromagnetic"}, "run_times": {"this_property": ["HSE06 single point with band energies (10 atoms, 30 k-points, bands at 7 k-points, spin-polarised): 44 s on 16 vCPUs (AMD EPYC)."]}}